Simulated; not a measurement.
{"formula": "Li2NpSnBr8", "space_group": "P-1", "property": "orbital make-up of the electronic states", "method": {"name": "r²SCAN+U (U = 1 eV on Np), with Löwdin's projections of the states", "program": "dft", "known_error": "We haven't tested it with a U on an f shell, and without a U another choice of orbitals often changes a share by 10 to 60% of itself, and typically moves a centre by 0.1 eV, or by 0.3 for an early metal's d and 0.7 for a metal's p."}, "notes": ["The DFT code projects the states on free atoms' orbitals, made orthogonal by Löwdin's method, and our own script averages over energy, so counts and shares are approximate.", "A shell's centre is the mean energy of the middle 80% of its filled states, over all its element's atoms, and its marks are the means around their 10% and 90% points. Its count includes its share of the bonds, so a formally empty shell has one too.", "Energies are from the valence-band top, and states are counted down to −12 eV, or −17 for Np 6d, Sn 5s, Sn 5p and Br 4p. A shell may have gaps between its marks, so its centre is a mean and needn't be a level. Weight in a distant band can pull a mark far out, and the centre too.", "The U lowers the filled states of the shell that it acts on and raises the empty ones, so these figures depend on its size.", "In reality the 5f states of Np are much changed by spin–orbit coupling and by correlation, which are left out, so their figures are only a rough guide.", "The shares of the highest filled and the lowest empty state are means over any states that are degenerate with them. Those within 0.3 eV can differ, since a flatter band nearby can outweigh that state.", "The rest of the states lies in shells that aren't named, such as most elements' outer s, or in no orbital, as between the atoms. Most metals' empty p shells aren't projected on, so their neighbours' counts and shares take in part of that weight.", "The d shell of Np is wide enough to take in part of the neighbours' states, so its weight in the filled states can be too high.", "These states are calculated without spin–orbit coupling, which would split Br 4p and Sn 5p.", "The remaining notes are on the crystal's structure and ground state.", "The ground state's moments on neptunium are the spins alone, without the orbital moments that spin–orbit coupling brings. The real moments on neptunium, and their order, may be quite different, or they may vanish.", "r²SCAN+U can choose the wrong magnetic order, or give one to a crystal that really has none."], "caution": "The crystal's structure or ground state is in some doubt; see the notes after the results.", "structure": {"cell": {"a": 6.894, "b": 7.022, "c": 8.729, "alpha": 72.54, "beta": 89.72, "gamma": 78.07}, "sites": [["Li", "2i", 0.4582, 0.3528, 0.6752], ["Np", "1a", 0, 0, 0], ["Sn", "1b", 0, 0, 0.5], ["Br", "2i", 0.105, 0.2512, 0.7053], ["Br", "2i", 0.119, 0.2273, 0.1778], ["Br", "2i", 0.3724, 0.7529, 0.0456], ["Br", "2i", 0.3987, 0.7365, 0.5639]], "relaxed_in": "r²SCAN+U (U = 1 eV on Np)", "starting_structure": "a calculated one from the Alexandria database"}, "values": {"filled_shells": {"Np 6d": {"electrons_per_atom": 2.2, "centre_eV": null, "lower_mark_eV": null, "upper_mark_eV": -1.9}, "Np 5f": {"electrons_per_atom": 3.8, "centre_eV": -1.92, "lower_mark_eV": -2.6, "upper_mark_eV": -1.2}, "Sn 5s": {"electrons_per_atom": 2.0, "centre_eV": -4.92, "lower_mark_eV": -6.7, "upper_mark_eV": -0.2}, "Sn 5p": {"electrons_per_atom": 1.4, "centre_eV": null, "lower_mark_eV": null, "upper_mark_eV": -2.1}, "Br 4p": {"electrons_per_atom": 5.4, "centre_eV": -2.17, "lower_mark_eV": -3.4, "upper_mark_eV": -1.1}}, "shares_within_0.3_eV_of_the_valence_band_top_percent": {"Br 4p": 67, "Sn 5s": 25, "Np 5f": 4, "Np 6d": 2, "the rest": 2}, "shares_within_0.3_eV_of_the_conduction_band_bottom_percent": {"Np 5f": 83, "Br 4p": 16, "the rest": 1}, "shares_of_the_highest_filled_state_percent": {"Br 4p": 69, "Sn 5s": 24, "Np 5f": 6, "the rest": 1}, "shares_of_the_lowest_empty_state_percent": {"Np 5f": 83, "Br 4p": 15, "the rest": 2}, "other_spins_edge_below_the_valence_band_top_eV": 0.1, "other_spins_edge_above_the_conduction_band_bottom_eV": 0.82, "top_and_bottom_have_opposite_spins": false}, "ground_state": {"method": "r²SCAN+U", "program": "dft", "energy_above_hull_meV_per_atom": 66, "magnetic_order": "ferromagnetic", "kind_of_order_is_decided_in_this_method": false}, "notes_on_the_results": {"notes": ["Part of Np 6d lies far down, among the s bands, which pull its lower mark down to −14.6 eV, and can pull its centre too, which comes out at −4.58 eV, so neither is given as a value.", "Part of Sn 5p lies far down, among the s bands, which pull its lower mark down to −13.5 eV, and can pull its centre too, which comes out at −4.05 eV, so neither is given as a value.", "The remaining notes are on the crystal's structure and ground state.", "The magnetic order is undecided, since the lowest states are too close to rank with confidence.", "The gap depends on the order: in r²SCAN+U and on the same k-points, another state, with opposed spins and no net moment, has a gap that is 0.06 eV wider.", "The electrons with a U may settle in several states, and this is the lowest that a search found in this cell."]}, "run_times": {"this_property": ["r²SCAN+U single point with density of states (12 atoms, 48 k-points, 567-point k-mesh for the density of states, spin-polarised): 3.8 min on 16 vCPUs (Intel Xeon)."]}}